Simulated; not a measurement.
{"film": "amorphous In–Ga–Zn oxide (In:Ga:Zn = 1:1:2)", "defect": "an oxygen vacancy", "method": "Plane-wave PAW DFT in VASP 6.6.1, with the potentials In_d, Ga_d_GW, Zn, O and H, at 450 eV, in a periodic amorphous cell of about 72 metal atoms, made self-consistent at the one k-point (¼, ¼, ¼). Each run begins with a rough one in PBEsol, which in a charged cell gives a BRMIX warning, as it starts from neutral atoms. Every run is a single point at a structure that r²SCAN relaxed in our DFT code, in a cell that a learned potential had quenched. A defect's structure is a minimum from a search about one site. It needn't be the lowest there, nor its charge the stable one. The cell has one defect for about 100 O, and a uniform background cancels any charge. Its O are matched to the perfect film's by the least movement, which also names any vacant site, and a distance from the defect is from the nearest of that site and its H. r²SCAN and LAK are meta-GGAs, and HSE06 is a screened hybrid. A hyperfine coupling, as ESR or ENDOR sees it, is between the cell's one unpaired electron and a nucleus, with the atoms at rest, scalar relativity and no spin–orbit coupling. It has an isotropic (Fermi contact) part and a dipolar one, and its principal values include both. The core's polarisation is included for O, and left out for the metals. The nuclear g-factors are 5.586 for ¹H, −0.758 for ¹⁷O, 1.231 for ¹¹⁵In, 1.344 for ⁶⁹Ga and 0.350 for ⁶⁷Zn, from PySCF's table. An atom's spin is that within its own sphere, so the atoms' spins add up to less than one, and H's small sphere holds only about 37% of a neutral H atom's. The spread is the share of the atoms over which the spin lies, by the participation ratio of their spins' sizes. The pattern's standard deviation is that in field of all the ESR lines together, resolved splittings included, from the couplings of all the cell's In, Ga and H, taken as those isotopes, over all directions, at a g of 2 and in a much greater field. It isn't one line's width, and where one nucleus gives most of it, ESR may see separate lines. In, Ga and Zn count as bonded to O within 2.65, 2.35 and 2.5 Å, and to H within 2.45, 2.2 and 2.25, and H to O within 1.3.", "film's_making": "The film is modelled by 8 cubic, periodic and stoichiometric cells of 162 atoms, with no surface and no hydrogen of their own. A learned potential cooled each from a melt, at 30 K/ps from 1,900 to 700 K, at no pressure. Most compositions were cooled more slowly, but those like this one then tend to crystallise. r²SCAN relaxed the cells to zero pressure, though a cube keeps a shear stress of about 1 GPa, and aged them: it put a vacancy (neutral, and +2) or a proton at each O, or a hydride beside each metal atom, relaxed, undid that and relaxed again, and kept any form that was over 0.04 eV lower with no O–O or metal–metal bond. A wider search can still find lower ones. A sputtered or ALD film isn't made so, and its structure may differ.", "known_errors": "Such a form is almost never the stable one, and many sites have none. Of about 2,100, 99% lay over the mean of the two neighbouring charges in HSE06, and a neutral H atom by 1.7 to 3.2 eV. In eight small radicals in r²SCAN, each element's largest principal values were on average within 3% of those of PySCF with all electrons. In another, whose spin lies in a p orbital of O, r²SCAN's isotropic part there was 50% too large, and HSE06's 4%. At a Zn with spin in its d shell, the core's term that is left out can exceed the isotropic coupling. In six defects' cells in r²SCAN, four k-points moved the largest isotropic coupling by at most 3%, though in three the gap closed, so a larger cell, which wasn't tried, might not hold the electron so. LAK's and HSE06's values are at r²SCAN's structure, and would differ at their own. No second code has repeated a film.", "lab_check": "Against the largest principal values at ten nuclei, of interstitial Zn in ZnSe, H in CaF₂, muonium in MgO and the radicals ZnH, GaO and InO, HSE06's median miss was 5%, with eight within 30%, which passes our bars of 15% and three quarters. r²SCAN's was 5%, and LAK's 6%. But the only Ga and In among them, in GaO and InO, were 46 and 68% too small in HSE06, 30 and 44% in r²SCAN, and 10 and 12% in LAK. We found no measured coupling of a vacancy, or in a film.", "series": "Hyperfine couplings: oxygen vacancies in amorphous In–Ga–Zn oxide (In:Ga:Zn = 1:1:2)", "cell": {"name": "cell 8, site 130", "atoms_with_no_defect": "In18 Ga18 Zn36 O90", "side_Å": 12.73, "film's_density_g/cm³": 5.67}, "charge": "+1", "metals_about_the_vacant_site_in_the_perfect_film": "InGaZn2", "atoms_within_4_Å_of_the_defect_or_described_below,_by_their_numbers_in_this_cell,_xyz_in_Å": "the vacant site: 0.00 0.00 0.00; Ga 29: 1.02 0.36 1.35; Zn 60: 1.20 0.02 -1.79; In 0: -0.96 -2.19 -0.40; O 84: -1.99 -0.74 -1.57; O 126: 1.15 2.19 1.05; O 108: 0.39 -1.74 -2.04; O 125: -0.07 -0.18 2.74; Zn 69: -2.90 0.34 -0.19; O 99: -2.47 -1.63 1.02; Ga 28: 1.15 2.91 -0.61; O 144: -0.57 2.99 -1.26; O 160: 0.28 1.06 -3.13; O 91: 2.72 -0.04 1.95; Zn 52: -1.86 -1.05 2.74; O 139: 3.03 -0.11 -1.71; O 118: -0.13 -3.46 0.97; O 138: -2.89 1.73 1.30; In 6: -1.07 -0.58 -3.46; In 12: 0.22 1.04 4.62; In 2: 0.88 3.71 2.68", "electrons": "one more than O²⁻, OH⁻, H⁻ and H₂ need", "spin's_spread": {"r²SCAN": 0.045, "LAK": 0.045, "HSE06": 0.038}, "atom_with_the_most_spin_in_its_sphere": {"r²SCAN": "Ga 29", "LAK": "Ga 29", "HSE06": "Ga 29"}, "nuclei,_which_are_any_H_and_the_atoms_with_the_most_spin_or_contact_density": [{"nucleus": "⁶⁹Ga of atom 29", "neighbours": "O at 1.85, 1.85 and 1.86 Å; nearest metal Ga at 3.10 Å", "from_the_defect_Å": 1.73, "in_the_perfect_film": "O at 1.83, 1.84, 1.85 and 1.86 Å; nearest metal Ga at 3.05 Å", "moved_from_there_Å": 0.24, "spin_in_s,_p_and_d": {"r²SCAN": "0.082 0.102 0.007", "LAK": "0.083 0.100 0.006", "HSE06": "0.085 0.105 0.009"}, "isotropic_coupling_MHz": {"r²SCAN": 1564, "LAK": 1609, "HSE06": 1589}, "principal_values_MHz": {"r²SCAN": [1496, 1498, 1698], "LAK": [1537, 1538, 1751], "HSE06": [1519, 1520, 1728]}}, {"nucleus": "¹⁷O of atom 126", "neighbours_(and_how_many_O_each_metal_has)": "Ga at 1.81 Å (4 O), Ga at 1.86 Å (3 O), In at 2.25 Å (6 O)", "from_the_defect_Å": 2.69, "in_the_perfect_film": "Ga at 1.81 Å (4 O), Ga at 1.86 Å (4 O), In at 2.19 Å (6 O)", "moved_from_there_Å": 0.18, "spin_in_s,_p_and_d": {"r²SCAN": "0.005 0.061 0.000", "LAK": "0.005 0.065 0.000", "HSE06": "0.006 0.059 0.000"}, "isotropic_coupling_MHz": {"r²SCAN": -45.4, "LAK": -48.3, "HSE06": -46.0}, "principal_values_MHz": {"r²SCAN": [-32.8, -33.3, -70.1], "LAK": [-36.1, -36.3, -72.4], "HSE06": [-33.3, -34.1, -70.5]}}, {"nucleus": "¹⁷O of atom 125", "neighbours_(and_how_many_O_each_metal_has)": "Ga at 1.85 Å (3 O), Zn at 2.00 Å (4 O), In at 2.26 Å (6 O)", "from_the_defect_Å": 2.75, "in_the_perfect_film": "Ga at 1.83 Å (4 O), Zn at 1.99 Å (4 O), In at 2.18 Å (6 O)", "moved_from_there_Å": 0.19, "spin_in_s,_p_and_d": {"r²SCAN": "0.005 0.056 0.000", "LAK": "0.005 0.061 0.000", "HSE06": "0.005 0.054 0.000"}, "isotropic_coupling_MHz": {"r²SCAN": -42.0, "LAK": -44.2, "HSE06": -40.4}, "principal_values_MHz": {"r²SCAN": [-30.8, -30.9, -64.3], "LAK": [-32.7, -33.3, -66.6], "HSE06": [-29.1, -29.5, -62.5]}}, {"nucleus": "⁶⁷Zn of atom 60", "neighbours": "O at 1.84, 1.92 and 1.95 Å; nearest metal In at 2.89 Å", "from_the_defect_Å": 2.16, "in_the_perfect_film": "O at 1.86, 2.00, 2.01 and 2.01 Å; nearest metal In at 2.86 Å", "moved_from_there_Å": 0.18, "spin_in_s,_p_and_d": {"r²SCAN": "0.006 0.017 0.014", "LAK": "0.004 0.017 0.015", "HSE06": "0.008 0.019 0.011"}, "isotropic_coupling_MHz": {"r²SCAN": 25.7, "LAK": 17.1, "HSE06": 31.0}, "principal_values_MHz": {"r²SCAN": [19.8, 21.8, 35.6], "LAK": [10.7, 12.8, 27.9], "HSE06": [25.2, 26.9, 40.8]}}, {"nucleus": "¹¹⁵In of atom 12", "neighbours": "O at 2.10, 2.14, 2.20, 2.26, 2.27 and 2.31 Å; nearest metal Zn at 3.28 Å", "from_the_defect_Å": 4.74, "in_the_perfect_film": "O at 2.10, 2.16, 2.18, 2.21, 2.27 and 2.29 Å; nearest metal Zn at 3.27 Å", "moved_from_there_Å": 0.08, "spin_in_s,_p_and_d": {"r²SCAN": "0.002 0.002 0.001", "LAK": "0.002 0.002 0.001", "HSE06": "0.002 0.002 0.001"}, "isotropic_coupling_MHz": {"r²SCAN": 71.6, "LAK": 58.7, "HSE06": 60.7}, "principal_values_MHz": {"r²SCAN": [68.4, 69.0, 77.2], "LAK": [55.4, 56.0, 64.8], "HSE06": [57.7, 58.2, 66.2]}}, {"nucleus": "¹¹⁵In of atom 2", "neighbours": "O at 2.11, 2.16, 2.20, 2.25, 2.25 and 2.26 Å; nearest metal Zn at 3.03 Å", "from_the_defect_Å": 4.66, "in_the_perfect_film": "O at 2.13, 2.16, 2.18, 2.19, 2.25 and 2.29 Å; nearest metal Zn at 3.03 Å", "moved_from_there_Å": 0.09, "spin_in_s,_p_and_d": {"r²SCAN": "0.002 0.002 0.001", "LAK": "0.001 0.002 0.001", "HSE06": "0.002 0.002 0.001"}, "isotropic_coupling_MHz": {"r²SCAN": 47.9, "LAK": 40.4, "HSE06": 44.7}, "principal_values_MHz": {"r²SCAN": [44.3, 44.7, 54.9], "LAK": [36.6, 37.0, 47.7], "HSE06": [41.1, 41.3, 51.7]}}], "ESR_pattern's_standard_deviation_mT": {"whole": {"r²SCAN": 63.4, "LAK": 64.9, "HSE06": 64.2}, "without_the_nucleus_that_adds_most": {"r²SCAN": 10.2, "LAK": 8.5, "HSE06": 9.2}}, "run_times": ["r²SCAN single point with spin, and hyperfine couplings, in VASP (161 atoms): 2,440 s on 16 vCPUs (AMD EPYC).", "LAK single point with spin, and hyperfine couplings, in VASP (161 atoms): 2,000 s on 16 vCPUs (AMD EPYC).", "HSE06 single point with spin, and hyperfine couplings, in VASP (161 atoms): 3,537 s on 32 vCPUs (AMD EPYC)."]}